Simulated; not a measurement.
{"formula": "TaCl5", "space_group": "C2/m", "property": "relaxed structure and ground state", "method": {"name": "MS2", "program": "VASP 6.6.1", "in_general": "The crystal is relaxed with density functional theory in VASP, a plane-wave PAW code, using MS2, a meta-GGA functional, with spin. DFT starts from a learned potential's guess (PET-MAD or PET-OMat) where that lies near the starting structure, and from the starting structure too where the guess goes far. A few collinear magnetic orders are tried wherever a moment survives, and the relaxation keeps the starting symmetry unless such an order lowers it. All this is at 0 K, for perfectly ordered crystals, without zero-point energy, spin–orbit coupling, a Hubbard U or long-range dispersion forces. VASP gives the energies, forces and stresses, and our own optimiser moves the atoms and the cell, with the stress corrected for the finite cutoff. In our tests, runs on one structure settled in states up to 0.17 eV per atom apart, and volumes were up to 8% too small."}, "structure": {"cell": {"a": 19.387, "b": 18.32, "c": 6.193, "beta": 90.67}, "sites": [["Ta", "4g", 0, 0.1079, 0], ["Ta", "8j", 0.1669, 0.3921, 0.4763], ["Cl", "4i", 0.0484, 0, 0.2121], ["Cl", "4i", 0.2847, 0, 0.732], ["Cl", "4i", 0.3816, 0, 0.3156], ["Cl", "8j", 0.0529, 0.1857, 0.2318], ["Cl", "8j", 0.0709, 0.4038, 0.2556], ["Cl", "8j", 0.0961, 0.0961, 0.7868], ["Cl", "8j", 0.1139, 0.3145, 0.7046], ["Cl", "8j", 0.2199, 0.3143, 0.2484], ["Cl", "8j", 0.237, 0.096, 0.3033]], "relaxed_in": "MS2", "starting_structure": "a measured one from the Crystallography Open Database", "before_relaxation": {"space_group": "C2/m", "cell": {"a": 18.278, "b": 17.766, "c": 5.85, "beta": 90.62}, "sites": [["Ta", "4g", 0, 0.1106, 0], ["Ta", "8j", 0.1667, 0.3893, 0.4772], ["Cl", "4i", 0.052, 0, 0.225], ["Cl", "4i", 0.2806, 0, 0.7446], ["Cl", "4i", 0.3858, 0, 0.3014], ["Cl", "8j", 0.056, 0.1915, 0.2408], ["Cl", "8j", 0.0651, 0.4019, 0.244], ["Cl", "8j", 0.1021, 0.0974, 0.7735], ["Cl", "8j", 0.1109, 0.3089, 0.7155], ["Cl", "8j", 0.2226, 0.3087, 0.2389], ["Cl", "8j", 0.2316, 0.0976, 0.2893]]}}, "values": {"volume_Å3_per_atom": 30.55, "density_g_per_cm3": 3.25, "formation_energy_eV_per_atom": -1.413, "band_gap_eV": 3.1, "least_direct_gap_eV": 3.11, "magnetic_order": "none"}, "measured": ["Measured at 193 K: a = 18.278 Å, b = 17.766 Å, c = 5.850 Å and β = 90.62° (Rabe and Müller, Zeitschrift für Kristallographie - New Crystal Structures 215, 1, 2000; COD 8101222). The relaxed volume is 15.8% larger. In the measured cell, the relaxed fractional coordinates put every atom within 0.14 Å of its measured place."], "notes_on_the_results": {"notes": ["Relaxed TaCl₅: space group C2/m, 36 atoms in the primitive cell, 30.55 Å³ per atom, 3.25 g/cm³", "Neighbours: Ta1 and Ta2 have 6 Cl at 2.26 to 2.55 Å [TaCl₆ octahedron, uneven bonds, angles 78 to 102°]. Cl1, Cl2 and Cl3 have 2 Ta at 2.55 Å (102° apart). Cl4, Cl5, Cl6, Cl7, Cl8 and Cl9 have 1 Ta at 2.26 to 2.31 Å. The shortest Ta–Ta distance is 3.95 Å.", "The strongest bonds, judged by their lengths, form separate Ta₂Cl₁₀ groups, and the shortest contact between those is Cl–Cl at 3.88 Å.", "Formation energy: −1.413 eV per atom, from bcc Ta (space group Im-3m) and Cl₂ molecules.", "Magnetism: no moments survive from a start with parallel spins.", "Band gap (MS2): 3.10 eV, indirect, from Γ to the zone-boundary point k = (1, 0, 0). The least direct gap is 3.11 eV, at Γ. Here k is in the reciprocal axes of the conventional cell."]}, "run_times": {"this_calculation": ["The learned potential PET-MAD, first guess at the structure, which DFT may not use (36 atoms): 17 s on 4 vCPUs (AMD EPYC).", "VASP, MS2 single point (36 atoms, 4 k-points, spin-polarised, light settings): 6.4 min on 16 vCPUs (AMD EPYC).", "The learned potential PET-OMat, finite-difference Hessian to precondition DFT's relaxation, 2 runs (36 atoms): 14 s each on 4 vCPUs (AMD EPYC).", "VASP, MS2 relaxation (36 atoms, 4 k-points, 6 steps): 12 min on 16 vCPUs (AMD EPYC).", "VASP, MS2 relaxation (36 atoms, 24 k-points, 3 steps): 16 min on 32 vCPUs (AMD EPYC).", "VASP, MS2 single point with band energies (36 atoms, 8 k-points, bands at 77 k-points): 49 min on 16 vCPUs (AMD EPYC).", "Together these used 26 vCPU-hours."]}}